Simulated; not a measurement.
{"title": "Selective deposition: RuCpEt(CO)₂ [dicarbonyl(cyclopentadienyl)(ethyl)ruthenium] on a layer of the inhibitor Hacac [acetylacetone (enol)] on amorphous Si₃N₄ with 4.3 NH₂ and 4.3 NH per nm²", "layer": {"each_molecule_binds_by": "Hacac + NH₂* → C₅H₇O₂* + NH₃", "molecules_in_the_full_cell": 4, "molecules_per_nm2": 3.4, "note": "The layer is taken as given here, whether or not it would form and last at a process's temperature."}, "notation": "A star marks what is bound to the surface, and an inhibitor's group is written as its formula in square brackets.", "series": [{"series": "Selective deposition: RuCpEt(CO)₂ [dicarbonyl(cyclopentadienyl)(ethyl)ruthenium] on a layer of Hacac [acetylacetone (enol)] on each surface", "what_changes": "the surface"}, {"series": "Selective deposition: each precursor on a layer of Hacac [acetylacetone (enol)] on amorphous Si₃N₄ with 4.3 NH₂ and 4.3 NH per nm²", "what_changes": "the precursor"}, {"series": "Selective deposition: RuCpEt(CO)₂ [dicarbonyl(cyclopentadienyl)(ethyl)ruthenium] on a layer of each inhibitor on amorphous Si₃N₄ with 4.3 NH₂ and 4.3 NH per nm²", "what_changes": "the inhibitor"}], "method": {"slab": "The slab was cut from a glass that learned NEP potentials quenched from the melt, and that r²SCAN+rVV10 relaxed to zero stress. Its lower part is held, and the cut bonds there are capped with H. The learned PET-MAD-S 1.6 annealed both the glass and the slab's top, and r²SCAN+rVV10 then chose among several forms. Learned potentials proposed the layer's packing. For this record DFT relaxed all but the 39 held atoms of the slab's 149 (Si₃₁C₂₀H₄₈N₄₂O₈), in a periodic cell of 10.73 by 10.87 Å at 87° (1.16 nm²) that is 32.5 Å high. Those atoms and that height are the full layer's.", "dft": "Plane-wave PAW DFT, with a cutoff of 540 eV (around which the plane waves fade out), the Γ point alone, Gaussian smearing of 0.01 eV and a dipole correction. Each gas is one molecule in a box, at the same cutoff. Structures were converged on r²SCAN+rVV10's own forces, to 0.05 eV/Å, or at worst 0.1, unless a doubt says otherwise, by our optimiser, in which a learned potential only chooses the next point. Each energy is then a single point with a search for lower electronic states, magnetic ones included. The values in HSE06-D3(BJ), optB88-vdW, rev-vdW-DF2 and ωB97M-V are such single points on r²SCAN+rVV10's structures, and not those methods' own minima or saddles.", "search": "The structures were proposed by the potential PET-MAD (PET-MAD-S 1.6, learned from r²SCAN without spin), with D3(BJ) added. For binding, the whole precursor was dropped on the layer from up to 32 starts, and the lowest were briefly annealed with the layer. A reaction's own start counts as bound too, unless the potential's way in to it has a hump that would hinder it. A lower start behind such a hump is noted, or listed as a reaction if it binds by over 1.8 eV. Each search's energies count from the lowest, in DFT, of a few forms of the layer alone, among them any lower one that it had itself made. These reactions were searched, unless a note says otherwise: the sort that is fastest on the clean face and up to two others, at the roomiest places that the layer leaves, and the likeliest of a few sorts of attack on the inhibitor. For each, the precursor was lowered into the layer from up to 32 starts, held with its bonds half made, and annealed. The lowest structures were climbed to saddles, or scanned along those bonds. Where the top was low, the precursor was also drawn back out by stages, to look for a higher point on its way in. DFT then converged the best path's top and its products, but didn't follow the path between them. A saddle has a negative curvature in DFT along the reacting bonds, and may have soft unstable motions besides. Where none was reached, the top is a structure that springs held, without the springs' energy, which can lie above or below the true saddle. Where the way in has a top too, the values are for the one whose free energy at 500 K is estimated to be higher, and each rate takes whichever is higher by its own method and temperature. One search or more was repeated with springs that keep the face's reacting atoms or the attacked inhibitor in place, as its first path had strayed. That can also bar a real path, such as one that pulls an atom out of the face. A second learned potential also annealed some of the best structures, and its structure is used where DFT found that clearly lower. Where that had lowered a saddle much, its products were also relaxed from there, and are given if they're clearly lower. A lower pose or path, or another reaction altogether, may exist.", "warnings": "The optimiser's points go through the program's interface for dynamics, which can warn of a trajectory's energy whenever the search jumps to an unrelated structure. A real change of electronic state at a given structure shows against its single point, and is then listed as a doubt.", "states": "All of these are r²SCAN+rVV10's, unless a key names another method. An atom's number is its place in the cell, and a bonded neighbour is any atom within about 1.3 times the sum of the covalent radii, which at a saddle can be a mere contact. Energies count from the surface before the step, with any arriving gas far away. A slab's gap and edges are those of the whole thin slab at its k-points, surface states and underside included, so they aren't the material's own. The dipole is the whole cell's, and is positive where its positive end is on top. The room above a site is the mean distance to the inhibitors' nearest heavy atom from points 1.5, 3 and 4.5 Å above it, each counted up to 6 Å. Positions are those of the precursor and the atoms that hold it, with the vacuum along +z.", "rates": "Rates are by transition-state theory, from each named method's energies on r²SCAN+rVV10's structures, with a value for each temperature. The spread is the range of the methods' logarithms. rev-vdW-DF2 and optB88-vdW are close kin, so their agreement shows little. Gases are ideal, with their translation, rigid rotation, symmetry number and spin. Estimated vibrations come from a rule of ours, which turns a gas's rigid motions into soft vibrations and is fitted to calculated ones, so their prefactors are only typical ones. On 919 calculated states, most of them outside that fit, it misses the free energy's thermal part by 12% on average (about 13-fold in a rate at 280 °C), and by far more with bulky ligands, so it's shifted to match a like calculated state where there is one. For a bulky precursor that is bonded or reacting on an insulator's layer, that shift instead comes from fits of ours to how tightly its structure is held, made on about 4,000 calculated states. With each face left out in turn, they miss those states' thermal part by 5% on average (about threefold in a rate at 250 °C). They're less sure in the most crowded states, and at a top that is no saddle. Every site is taken to cover 0.2 nm², to match the calculated one, to ignore its neighbours and to trap each molecule that strikes it while it's empty. Desorption follows from that by detailed balance. “At once” marks a constant over kT/h, about 10¹³ s⁻¹, where this theory fails and no spread is given. A reaction's rate is how fast an unreacted site is converted for good, if that were its only reaction. A product can fall back until its by-product leaves, or until a further step uses it up, which is assumed to take a second. Only the time that a site spends unreacted is counted, so a rate can exceed that step's. The rate includes the wait for a molecule, so it can't exceed the collisions, and methods that all reach that limit may still differ on the barrier. Tunnelling, other conformers and a weakly bound molecule's free gliding are left out, so the spread isn't the whole error. These are single steps on an ideal face, and not rates of growth."}, "known_errors": ["This method's transition states missed our check against measurements: r²SCAN+rVV10 put 18 of 19, mostly of small molecules on silicon and metals, lower against the gas than experiments do, and was off by 0.38 eV on average (76% of their mean size, or 3.7 decades in a rate at 250 °C), and rev-vdW-DF2 by 0.30 eV (59%). A second check judged r²SCAN+rVV10's mean errors by pass marks that we fixed beforehand. Its measurements are mostly of small molecules, and its desorptions mostly of weakly bound ones, near 200 K. The 55 free-energy barriers to desorption from metals were 22% off, mostly too high, which passes, but is no better than guessing one value for all (rev-vdW-DF2 was 30% off, mostly too low, and misses). Without Au and Ag r²SCAN+rVV10's error is 32%, which would miss. The 31 on bare oxides and graphite were 18% off, which passes (rev-vdW-DF2 was 29% off, and misses). The 20 prefactors of desorption were 1.5 decades off, mostly too high, which only just passes, but is no better than guessing one value for all. The 16 free-energy barriers to a first reaction on metals were 26% off, mostly too low, which misses (rev-vdW-DF2 was 26% off, mostly too low, and misses). The 14 free-energy barriers to a layer's decomposition on metals were 51% off, mostly too high, which misses, and is no better than guessing one value for all (rev-vdW-DF2 was 50% off, and misses). The worst was four times too high, in a perfect layer that left its fragments no free site, and 3 more layers gave no value. The 10 chances that a precursor reacts at a collision were 4.2 decades off, too high in 8, which misses, and is no better than guessing one value for all (rev-vdW-DF2 was 4.0 decades off, too high in 8, and misses). About half of those references are our estimates from the dose that saturates a face, whereas the calculation is for its best site. The 12 chances that H₂ or CH₄ reacts at a collision with a metal were 1.6 decades off, too high in 12, which passes (rev-vdW-DF2 was 1.0 decades off, too high in 10, and passes). The 43 full layers' densities were 27% off, which misses. On metals the outcome was right for 42 of 43 molecules that react on heating, and 18 of 27 that leave whole, which misses. Another 5 of its slowest cases hadn't ended. No rate was checked for a precursor of Mo, Ru or Hf, on a native oxide, or for any precursor on a layer.", "The layer is one packing in a small periodic cell, on an ideal slab, and a missing molecule repeats in every cell. A real layer has a range of gaps, and boundaries and dirt, and can spread aside to make room. A co-reactant can also change it, as by hydrolysing a silane's remaining ligands. So these numbers don't say whether a real film grows. No barrier in a layer has been checked against a measurement.", "Forty cases on layers were searched again, from another seed and with twice the effort. In r²SCAN+rVV10, 76 bound states moved by 0.06 eV on average (5% of the binding), and three were lower by 0.2 to 0.9 eV. 126 reactions' tops moved by 0.15 eV (13% of their mean distance from the gas's level): 12 were lower by 0.2 to 1.3 eV, and 14 higher by 0.2 to 1.0. So the fastest rate at 250 °C moved over a hundredfold on 17 of 75 faces. Both searches share their potentials and their rules for sites, and can miss the same path.", "Outside the rates, energies are electronic ones, extrapolated to no smearing, with no zero-point, thermal or entropy terms and no spin–orbit coupling. They hold for this slab and coverage, and the slab's size wasn't varied for this case.", "These are calculated steps on ideal slabs, and no forecast of whether or where a film grows, even where the methods agree. A rule that we built on such steps called 22 of 50 published cases of selective deposition rightly (44%), where always saying “no selectivity” gets 25.", "The Si₃N₄ slab isn't in its lowest form. The values here count from the slab as it was prepared, unless they say otherwise."], "doubts": ["This is one patch of 1.2 nm² of one glass, whose sites differ from each other and from other patches'. Its top has tetrahedra that share an edge, which may be unusually reactive."], "on_the_full_layer": {"doubts": ["Some of these results are doubtful; see the notes after them."], "the_layer_alone": {"room_above_the_roomiest_site_Å": 2.3, "gap_eV": {"r²SCAN+rVV10": 2.79, "HSE06-D3(BJ)": 3.81}, "band_edges_from_the_vacuum_eV": {"r²SCAN+rVV10": {"highest_filled": -5.1, "lowest_empty": -2.31}, "HSE06-D3(BJ)": {"highest_filled": -5.69, "lowest_empty": -1.87}}, "dipole_e_Å": 0.11}, "binding": {"value": {"quantity": "adsorption energy of the whole precursor, which is negative where it binds", "eV": {"r²SCAN+rVV10": -0.67, "HSE06-D3(BJ)": -0.66, "optB88-vdW": -0.83, "rev-vdW-DF2": -0.58}, "agreement": "The slab's 4 methods with dispersion agree on the sign, and span 0.25 eV, or 37% of r²SCAN+rVV10's value."}, "held_by": "no bond or hydrogen bond, going by distances", "shortest_distances_Å": {"its H to an inhibitor's O": 2.37}, "height_of_its_Ru_above_the_undisturbed_layer's_highest_heavy_atom_Å": 2.2, "bader_charge_of_the_bound_molecule_e": -0.01}, "reactions": [{"sort": "a reaction in which the face's Si–N bond parts", "equation": "RuCpEt(CO)₂ → RuC₉H₁₀O₂*, with new covalent bonds"}, {"sort": "exchange of its C₅H₅ with the face's N–H", "equation": "N–H* + RuCpEt(CO)₂ → N–RuEt(CO)₂* + CpH"}, {"sort": "loss of its CO to the gas", "equation": "RuCpEt(CO)₂ → Ru(C₅H₅)Et(CO)* + CO"}, {"sort": "an attack at a lone pair of the inhibitor's O", "equation": "[C₅H₇O₂]* + RuCpEt(CO)₂ → [C₅H₇O₂]Ru(C₅H₅)Et(CO)* + CO", "outcome": "DFT converged a saddle. On the way in between the inhibitors, the potential found no hump that lay above both its own top of the reaction and a level 1.1 eV under the gas.", "doubts": ["Its by-product was started where a simple model of dispersion holds it well, so it may bind more strongly elsewhere on the surface.", "Some of these results are doubtful; see the notes after them."], "values": [{"quantity": "energy of the saddle, from the layer and the gas apart", "eV": {"r²SCAN+rVV10": 1.58, "HSE06-D3(BJ)": 1.75, "optB88-vdW": 1.3, "rev-vdW-DF2": 1.59}, "agreement": "The slab's 4 methods with dispersion agree on the sign, and span 0.45 eV, or 28% of r²SCAN+rVV10's value."}, {"quantity": "barrier, from the bound precursor to the saddle", "eV": {"r²SCAN+rVV10": 2.25, "HSE06-D3(BJ)": 2.4, "optB88-vdW": 2.13, "rev-vdW-DF2": 2.17}, "agreement": "The slab's 4 methods with dispersion span 0.27 eV, or 12% of r²SCAN+rVV10's value."}, {"quantity": "reaction energy with all the products on the surface, from the layer and the gas apart", "eV": {"r²SCAN+rVV10": 1.07, "HSE06-D3(BJ)": 0.98, "optB88-vdW": 0.8, "rev-vdW-DF2": 1.06}, "agreement": "The slab's 4 methods with dispersion agree on the sign, and span 0.27 eV, or 25% of r²SCAN+rVV10's value."}, {"quantity": "reaction energy with its last product in the gas, from the layer and the gas apart", "eV": {"r²SCAN+rVV10": 1.23, "HSE06-D3(BJ)": 1.16, "optB88-vdW": 1.04, "rev-vdW-DF2": 1.22}, "agreement": "The slab's 4 methods with dispersion agree on the sign, and span 0.19 eV, or 15% of r²SCAN+rVV10's value."}], "states": [{"state": "the reaction's top", "energy_eV": 1.58, "lengths_Å": {"Ru150–O110": 2.13, "Ru150–C168": 2.3}, "height_of_its_Ru_above_the_undisturbed_layer's_highest_heavy_atom_Å": 1.9, "bonded_neighbours_Å": {"O110": "C109 1.26, Ru150 2.13", "Ru150": "C170 1.81, C162 2.12, C153 2.25, C168 2.30, C154 2.32, C155 2.53, O110 2.13", "C168": "O169 1.15, Ru150 2.30"}, "bader_charges_e": {"O110": -1.17, "Ru150": 0.93, "C168": 0.99}, "gap_eV": {"r²SCAN+rVV10": 1.14, "HSE06-D3(BJ)": 1.99}, "dipole_e_Å": -0.46}, {"state": "the products on the surface", "energy_eV": 1.07, "lengths_Å": {"Ru150–O110": 2.09, "Ru150–C168": 5.8}, "height_of_its_Ru_above_the_undisturbed_layer's_highest_heavy_atom_Å": 1.9, "bonded_neighbours_Å": {"O110": "C109 1.26, Ru150 2.09", "Ru150": "C170 1.82, C162 2.12, C153 2.18, C152 2.18, C154 2.28, C151 2.32, C155 2.33, O110 2.09", "C168": "O169 1.13"}, "bader_charges_e": {"O110": -1.17, "Ru150": 0.9, "C168": 1.22}, "gap_eV": {"r²SCAN+rVV10": 1.52, "HSE06-D3(BJ)": 2.48}, "dipole_e_Å": -0.44}, {"state": "the surface without what leaves", "energy_eV": 1.23, "lengths_Å": {"Ru150–O110": 2.09}, "height_of_its_Ru_above_the_undisturbed_layer's_highest_heavy_atom_Å": 1.9, "bonded_neighbours_Å": {"O110": "C109 1.26, Ru150 2.09", "Ru150": "C170 1.83, C162 2.12, C153 2.18, C152 2.18, C154 2.28, C151 2.32, C155 2.33, O110 2.09"}, "bader_charges_e": {"O110": -1.17, "Ru150": 0.9}, "gap_eV": {"r²SCAN+rVV10": 1.54, "HSE06-D3(BJ)": 2.49}, "dipole_e_Å": -0.43}], "positions_Å": {"the reaction's top": "C109 -0.71 0.23 16.90; O110 -1.25 -0.25 17.93; Ru150 -0.61 -0.33 19.95; C151 1.50 -2.00 20.52; C152 0.71 -1.81 21.64; C153 0.57 -0.39 21.86; C154 1.42 0.27 20.91; C155 1.89 -0.70 20.02; H156 1.68 -2.94 20.02; H157 0.19 -2.57 22.19; H158 0.14 0.07 22.74; H159 1.62 1.32 20.87; H160 2.56 -0.53 19.19; C161 -0.94 2.58 21.05; C162 -0.73 1.78 19.78; H163 -0.98 3.66 20.84; H164 -0.13 2.43 21.77; H165 -1.87 2.31 21.55; H166 0.19 2.10 19.28; H167 -1.55 1.98 19.08; C168 -1.49 -2.39 19.43; O169 -2.50 -2.67 18.94; C170 -2.29 -0.18 20.60; O171 -3.36 -0.07 21.04"}, "notes_on_the_results": {"doubts": ["Its saddle wasn't followed down to the reactants and the products."]}}], "not_searched": ["The clean face's reaction N–H* + RuCpEt(CO)₂ → N–Ru(C₅H₅)(CO)₂* + C₂H₆ wasn't searched here."], "rates": {"celsius": [150, 250, 350], "gas_pressure_Pa": 10, "log10_collisions_with_a_site_per_second": [4.2, 4.2, 4.1], "the_whole_molecule": {"vibrations": "estimated", "entropy_of_adsorption_J_per_mol_K_at_250_C_and_1_bar": -191, "desorption": {"log10_prefactor_per_second_at_250_C": 17.9, "arrhenius_activation_energy_eV_at_250_C": {"r²SCAN+rVV10": 0.56, "optB88-vdW": 0.72, "HSE06-D3(BJ)": 0.54}, "log10_rate_constant_per_second": {"r²SCAN+rVV10": [11.3, 12.6, "at once"], "rev-vdW-DF2": [12.3, "at once", "at once"], "optB88-vdW": [9.4, 11.0, 12.1], "HSE06-D3(BJ)": [11.4, 12.7, "at once"], "spread": [2.9, null, null]}}, "log10_share_of_sites_taken_if_it_did_not_react": {"r²SCAN+rVV10": [-7.1, -8.4, -9.3], "rev-vdW-DF2": [-8.1, -9.2, -10.0], "optB88-vdW": [-5.2, -6.9, -8.0], "HSE06-D3(BJ)": [-7.2, -8.5, -9.4], "spread": [2.9, 2.3, 2.0]}}, "reactions": [{"equation": "RuCpEt(CO)₂ → RuC₉H₁₀O₂*, with new covalent bonds"}, {"equation": "N–H* + RuCpEt(CO)₂ → N–RuEt(CO)₂* + CpH"}, {"equation": "RuCpEt(CO)₂ → Ru(C₅H₅)Et(CO)* + CO"}, {"equation": "[C₅H₇O₂]* + RuCpEt(CO)₂ → [C₅H₇O₂]Ru(C₅H₅)Et(CO)* + CO, where the inhibitor's group is in square brackets", "vibrations": "estimated", "over_its_transition_state_from_the_bound_molecule": {"log10_prefactor_per_second_at_250_C": 13.3, "arrhenius_activation_energy_eV_at_250_C": {"r²SCAN+rVV10": 2.22, "rev-vdW-DF2": 2.14, "optB88-vdW": 2.1, "HSE06-D3(BJ)": 2.37}, "log10_rate_constant_per_second": {"r²SCAN+rVV10": [-13.1, -8.1, -4.6], "rev-vdW-DF2": [-12.1, -7.3, -4.0], "optB88-vdW": [-11.7, -6.9, -3.7], "HSE06-D3(BJ)": [-14.9, -9.5, -5.9], "spread": [3.2, 2.6, 2.2]}}, "log10_reverse_rate_constant_per_second": {"r²SCAN+rVV10": [6.4, 7.5, 8.3], "rev-vdW-DF2": [6.3, 7.5, 8.2], "optB88-vdW": [6.5, 7.6, 8.4], "HSE06-D3(BJ)": [3.4, 5.1, 6.3], "spread": [3.1, 2.5, 2.1]}, "desorption_of_its_by_product": {"log10_prefactor_per_second_at_250_C": 13.4, "arrhenius_activation_energy_eV_at_250_C": {"r²SCAN+rVV10": 0.09, "rev-vdW-DF2": 0.08, "optB88-vdW": 0.16, "HSE06-D3(BJ)": 0.11}, "log10_rate_constant_per_second": {"r²SCAN+rVV10": [12.3, 12.5, 12.6], "rev-vdW-DF2": [12.4, 12.6, 12.7], "optB88-vdW": [11.4, 11.8, 12.1], "HSE06-D3(BJ)": [12.1, 12.4, 12.5], "spread": [1.0, 0.8, 0.6]}}, "log10_chance_that_a_colliding_molecule_reacts_before_it_leaves": {"r²SCAN+rVV10": [-24.4, -20.6, -18.1], "rev-vdW-DF2": [-24.5, -20.7, -18.1], "optB88-vdW": [-21.0, -17.9, -15.8], "HSE06-D3(BJ)": [-26.4, -22.2, -19.4], "spread": [5.4, 4.3, 3.6]}, "log10_rate_per_site_per_second_if_it_were_the_only_reaction": {"r²SCAN+rVV10": [-20.2, -16.5, -13.9], "rev-vdW-DF2": [-20.2, -16.5, -14.0], "optB88-vdW": [-16.8, -13.8, -11.7], "HSE06-D3(BJ)": [-22.2, -18.1, -15.3], "spread": [5.4, 4.3, 3.6]}}]}, "notes_on_the_results": {"doubts": ["D3's coefficients for Ru switch near these structures, by a step of about 0.15 eV for each such atom, so HSE06-D3(BJ)'s values are less sure."]}}, "on_the_layer_with_one_molecule_missing": {"doubts": ["Some of these results are doubtful; see the notes after them."], "the_layer_alone": {"room_above_the_roomiest_site_Å": 3.8, "gap_eV": {"r²SCAN+rVV10": 2.86, "HSE06-D3(BJ)": 3.88}, "band_edges_from_the_vacuum_eV": {"r²SCAN+rVV10": {"highest_filled": -5.27, "lowest_empty": -2.4}, "HSE06-D3(BJ)": {"highest_filled": -5.87, "lowest_empty": -1.99}}, "dipole_e_Å": 0.0}, "binding": {"value": {"quantity": "adsorption energy of the whole precursor, which is negative where it binds", "eV": {"r²SCAN+rVV10": -0.85, "HSE06-D3(BJ)": -0.79, "optB88-vdW": -1.14, "rev-vdW-DF2": -0.78, "ωB97M-V": -0.93}, "agreement": "The slab's 5 methods with dispersion agree on the sign, and span 0.36 eV, or 42% of r²SCAN+rVV10's value."}, "held_by": "no bond or hydrogen bond, going by distances", "shortest_distances_Å": {"its H to an inhibitor's O": 2.3}, "height_of_its_Ru_above_the_undisturbed_layer's_highest_heavy_atom_Å": 0.5, "bader_charge_of_the_bound_molecule_e": -0.01}, "reactions": [{"sort": "a reaction in which the face's Si–N bond parts", "equation": "RuCpEt(CO)₂ → RuC₉H₁₀O₂*, with new covalent bonds", "outcome": "DFT converged a saddle, which in the learned potential leads from the whole precursor to the products. On the way in between the inhibitors, the potential found no hump that lay above both its own top of the reaction and a level 1.1 eV under the gas.", "values": [{"quantity": "energy of the saddle, from the layer and the gas apart", "eV": {"r²SCAN+rVV10": 1.32, "HSE06-D3(BJ)": 1.45, "optB88-vdW": 1.1, "rev-vdW-DF2": 1.41, "ωB97M-V": 1.32}, "agreement": "The slab's 5 methods with dispersion agree on the sign, and span 0.35 eV, or 27% of r²SCAN+rVV10's value."}, {"quantity": "barrier, from the bound precursor to the saddle", "eV": {"r²SCAN+rVV10": 2.17, "HSE06-D3(BJ)": 2.24, "optB88-vdW": 2.25, "rev-vdW-DF2": 2.19, "ωB97M-V": 2.25}, "agreement": "The slab's 5 methods with dispersion span 0.08 eV, or 4% of r²SCAN+rVV10's value."}, {"quantity": "that top less the same reaction's on the clean face, each from its own reactants apart, in its own cell and at its own best site, which needn't be the same one", "eV": {"r²SCAN+rVV10": 0.96, "HSE06-D3(BJ)": 1.18, "optB88-vdW": 0.87, "rev-vdW-DF2": 1.02, "ωB97M-V": 0.88}, "agreement": "The slab's 5 methods with dispersion agree on the sign, and span 0.31 eV, or 32% of r²SCAN+rVV10's value."}, {"quantity": "reaction energy with all the products on the surface, from the layer and the gas apart", "eV": {"r²SCAN+rVV10": 0.71, "HSE06-D3(BJ)": 0.85, "optB88-vdW": 0.54, "rev-vdW-DF2": 0.89, "ωB97M-V": 0.64}, "agreement": "The slab's 5 methods with dispersion agree on the sign, and span 0.35 eV, or 49% of r²SCAN+rVV10's value."}], "states": [{"state": "the reaction's top", "energy_eV": 1.32, "lengths_Å": {"O160–Si62": 1.73, "C159–N94": 1.34, "Si62–N94": 2.39}, "height_of_its_Ru_above_the_undisturbed_layer's_highest_heavy_atom_Å": -0.5, "other_changes_among_the_surface's_own_bonds": "N91–H96 formed, and N94–H96 parted", "bonded_neighbours_Å": {"Si62": "N68 1.70, N56 1.81, N48 2.00, O160 1.73", "N94": "H95 1.02, C159 1.34", "C159": "N94 1.34, O160 1.35, Ru139 1.98", "O160": "C159 1.35, Si62 1.73"}, "bader_charges_e": {"Si62": 3.08, "N94": -1.35, "C159": 0.99, "O160": -1.41}, "gap_eV": {"r²SCAN+rVV10": 2.08, "HSE06-D3(BJ)": 2.97}, "dipole_e_Å": -0.4}, {"state": "the products on the surface", "energy_eV": 0.71, "lengths_Å": {"O160–Si62": 1.61, "C159–N94": 1.31, "Si62–N94": 3.39}, "height_of_its_Ru_above_the_undisturbed_layer's_highest_heavy_atom_Å": -0.7, "other_changes_among_the_surface's_own_bonds": "N91–H96 formed, and N94–H96 parted", "bonded_neighbours_Å": {"Si62": "O160 1.61, N68 1.69, N56 1.80, N48 1.89", "N94": "H95 1.02, C159 1.31", "C159": "N94 1.31, O160 1.39, Ru139 2.00", "O160": "C159 1.39, Si62 1.61"}, "bader_charges_e": {"Si62": 3.2, "N94": -1.3, "C159": 1.0, "O160": -1.48}, "gap_eV": {"r²SCAN+rVV10": 1.93, "HSE06-D3(BJ)": 2.84}, "dipole_e_Å": -0.54}]}, {"sort": "exchange of its C₅H₅ with the face's N–H", "equation": "N–H* + RuCpEt(CO)₂ → N–RuEt(CO)₂* + CpH", "outcome": "DFT converged a saddle. On the way in between the inhibitors, the potential found no hump that lay above both its own top of the reaction and a level 1.1 eV under the gas.", "doubts": ["Some of these results are doubtful; see the notes after them."], "values": [{"quantity": "energy of the saddle, from the layer and the gas apart", "eV": {"r²SCAN+rVV10": 1.68, "HSE06-D3(BJ)": 2.07, "optB88-vdW": 1.47, "rev-vdW-DF2": 1.89, "ωB97M-V": 2.04}, "agreement": "The slab's 5 methods with dispersion agree on the sign, and span 0.60 eV, or 36% of r²SCAN+rVV10's value."}, {"quantity": "barrier, from the bound precursor to the saddle", "eV": {"r²SCAN+rVV10": 2.54, "HSE06-D3(BJ)": 2.86, "optB88-vdW": 2.61, "rev-vdW-DF2": 2.67, "ωB97M-V": 2.97}, "agreement": "The slab's 5 methods with dispersion span 0.43 eV, or 17% of r²SCAN+rVV10's value."}, {"quantity": "that top less the same reaction's on the clean face, each from its own reactants apart, in its own cell and at its own best site, which needn't be the same one", "eV": {"r²SCAN+rVV10": 0.82, "HSE06-D3(BJ)": 1.27, "optB88-vdW": 0.84, "rev-vdW-DF2": 1.01, "ωB97M-V": 0.77}, "agreement": "The slab's 5 methods with dispersion agree on the sign, and span 0.50 eV, or 61% of r²SCAN+rVV10's value."}, {"quantity": "reaction energy with all the products on the surface, from the layer and the gas apart", "eV": {"r²SCAN+rVV10": 1.23, "HSE06-D3(BJ)": 1.36, "optB88-vdW": 0.95, "rev-vdW-DF2": 1.43, "ωB97M-V": 1.32}, "agreement": "The slab's 5 methods with dispersion agree on the sign, and span 0.48 eV, or 39% of r²SCAN+rVV10's value."}, {"quantity": "reaction energy with its last product in the gas, from the layer and the gas apart", "eV": {"r²SCAN+rVV10": 1.52, "HSE06-D3(BJ)": 1.68, "optB88-vdW": 1.34, "rev-vdW-DF2": 1.63, "ωB97M-V": 1.76}, "agreement": "The slab's 5 methods with dispersion agree on the sign, and span 0.42 eV, or 28% of r²SCAN+rVV10's value."}], "notes": ["HSE06-D3(BJ)'s values are less sure, since the program warned of the reaction's top, the products on the surface and the surface without what leaves (dispersion reference change)."], "states": [{"state": "the reaction's top", "energy_eV": 1.68, "lengths_Å": {"H96–C141": 1.35, "Ru139–N94": 2.13, "N94–H96": 1.41, "Ru139–C140": 2.45, "Ru139–C141": 3.05, "Ru139–C142": 3.88, "Ru139–C143": 3.91, "Ru139–C144": 3.11}, "height_of_its_Ru_above_the_undisturbed_layer's_highest_heavy_atom_Å": -2.1, "bonded_neighbours_Å": {"N94": "H95 1.02, Si62 1.72, Ru139 2.13", "H96": "C141 1.35", "Ru139": "C159 1.79, C157 1.85, C151 2.13, C140 2.45, N94 2.13, N91 2.39", "C141": "H146 1.09, H96 1.35, C142 1.43, C140 1.46"}, "bader_charges_e": {"N94": -1.58, "H96": 0.33, "Ru139": 1.03, "C141": -0.17}, "gap_eV": {"r²SCAN+rVV10": 2.81, "HSE06-D3(BJ)": 3.64}, "dipole_e_Å": 0.14}, {"state": "the products on the surface", "energy_eV": 1.23, "lengths_Å": {"H96–C141": 1.1, "Ru139–N94": 2.06, "N94–H96": 2.5, "Ru139–C140": 2.68, "Ru139–C141": 3.43, "Ru139–C142": 4.35, "Ru139–C143": 4.35, "Ru139–C144": 3.42}, "height_of_its_Ru_above_the_undisturbed_layer's_highest_heavy_atom_Å": -2.2, "bonded_neighbours_Å": {"N94": "H95 1.01, Si62 1.68, Ru139 2.06", "H96": "C141 1.10", "Ru139": "C159 1.77, C157 1.87, C151 2.13, N94 2.06, N91 2.35", "C141": "H146 1.10, H96 1.10, C142 1.49, C140 1.49"}, "bader_charges_e": {"N94": -1.66, "H96": 0.07, "Ru139": 1.04, "C141": -0.01}, "gap_eV": {"r²SCAN+rVV10": 2.6, "HSE06-D3(BJ)": 3.51}, "dipole_e_Å": 0.36}, {"state": "the surface without what leaves", "energy_eV": 1.52, "lengths_Å": {"Ru139–N94": 2.06}, "height_of_its_Ru_above_the_undisturbed_layer's_highest_heavy_atom_Å": -2.1, "bonded_neighbours_Å": {"N94": "H95 1.01, Si62 1.67, Ru139 2.06", "Ru139": "C159 1.77, C157 1.87, C151 2.11, N94 2.06, N91 2.35, O113 2.37"}, "bader_charges_e": {"N94": -1.66, "Ru139": 1.13}, "gap_eV": {"r²SCAN+rVV10": 2.35, "HSE06-D3(BJ)": 3.23}, "dipole_e_Å": 0.33}], "notes_on_the_results": {"doubts": ["Its saddle wasn't followed down to the reactants and the products."]}}, {"sort": "loss of its CO to the gas", "equation": "RuCpEt(CO)₂ → Ru(C₅H₅)Et(CO)* + CO"}, {"sort": "an attack at a lone pair of the inhibitor's O", "equation": "[C₅H₇O₂]* + RuCpEt(CO)₂ → [C₅H₇O₂]Ru(C₅H₅)Et(CO)* + CO"}], "not_searched": ["The clean face's reaction N–H* + RuCpEt(CO)₂ → N–Ru(C₅H₅)(CO)₂* + C₂H₆ wasn't searched here."], "rates": {"celsius": [150, 250, 350], "gas_pressure_Pa": 10, "log10_collisions_with_a_site_per_second": [4.2, 4.2, 4.1], "the_whole_molecule": {"vibrations": "estimated", "entropy_of_adsorption_J_per_mol_K_at_250_C_and_1_bar": -191, "desorption": {"log10_prefactor_per_second_at_250_C": 17.9, "arrhenius_activation_energy_eV_at_250_C": {"r²SCAN+rVV10": 0.74, "rev-vdW-DF2": 0.67, "optB88-vdW": 1.03, "HSE06-D3(BJ)": 0.67, "ωB97M-V": 0.82}, "log10_rate_constant_per_second": {"r²SCAN+rVV10": [9.1, 10.8, 11.9], "rev-vdW-DF2": [10.0, 11.5, 12.5], "optB88-vdW": [5.7, 8.0, 9.6], "HSE06-D3(BJ)": [9.9, 11.5, 12.5], "ωB97M-V": [8.2, 10.1, 11.3], "spread": [4.3, 3.5, 2.9]}}, "log10_share_of_sites_taken_if_it_did_not_react": {"r²SCAN+rVV10": [-4.9, -6.7, -7.8], "rev-vdW-DF2": [-5.8, -7.3, -8.4], "optB88-vdW": [-1.5, -3.9, -5.5], "HSE06-D3(BJ)": [-5.7, -7.3, -8.4], "ωB97M-V": [-4.0, -5.9, -7.2], "spread": [4.3, 3.4, 2.9]}}, "reactions": [{"equation": "RuCpEt(CO)₂ → RuC₉H₁₀O₂*, with new covalent bonds", "note": "By r²SCAN+rVV10 at 150 °C its product mostly falls back, so its rate rests on the assumed further step, and would be higher if that is quicker.", "vibrations": "estimated", "over_its_transition_state_from_the_bound_molecule": {"log10_prefactor_per_second_at_250_C": 11.0, "log10_rate_constant_per_second": {"r²SCAN+rVV10": [-14.5, -9.7, -6.3], "rev-vdW-DF2": [-14.8, -9.9, -6.5], "optB88-vdW": [-15.4, -10.4, -7.0], "HSE06-D3(BJ)": [-15.4, -10.3, -6.9], "ωB97M-V": [-15.4, -10.4, -7.0], "spread": [0.9, 0.7, 0.7]}}, "log10_rate_per_site_per_second_if_it_were_the_only_reaction": {"r²SCAN+rVV10": [-25.0, -23.2, -22.0], "rev-vdW-DF2": [-27.1, -24.9, -23.4], "optB88-vdW": [-23.0, -21.6, -20.6], "HSE06-D3(BJ)": [-26.7, -24.6, -23.1], "ωB97M-V": [-24.1, -22.5, -21.4], "spread": [4.1, 3.3, 2.8]}}, {"equation": "N–H* + RuCpEt(CO)₂ → N–RuEt(CO)₂* + CpH", "vibrations": "estimated", "over_its_transition_state_from_the_bound_molecule": {"log10_prefactor_per_second_at_250_C": 10.8, "log10_rate_constant_per_second": {"r²SCAN+rVV10": [-17.8, -12.4, -8.7], "rev-vdW-DF2": [-19.5, -13.7, -9.8], "optB88-vdW": [-18.7, -13.1, -9.2], "HSE06-D3(BJ)": [-21.7, -15.5, -11.3], "ωB97M-V": [-23.0, -16.5, -12.1], "spread": [5.2, 4.1, 3.4]}}, "log10_rate_per_site_per_second_if_it_were_the_only_reaction": {"r²SCAN+rVV10": [-22.7, -19.0, -16.5], "rev-vdW-DF2": [-25.2, -21.0, -18.2], "optB88-vdW": [-20.1, -16.9, -14.7], "HSE06-D3(BJ)": [-27.4, -22.8, -19.6], "ωB97M-V": [-27.0, -22.5, -19.4], "spread": [7.3, 5.9, 4.9]}}, {"equation": "RuCpEt(CO)₂ → Ru(C₅H₅)Et(CO)* + CO"}, {"equation": "[C₅H₇O₂]* + RuCpEt(CO)₂ → [C₅H₇O₂]Ru(C₅H₅)Et(CO)* + CO, where the inhibitor's group is in square brackets", "vibrations": "estimated", "over_its_transition_state_from_the_bound_molecule": {"log10_prefactor_per_second_at_250_C": 12.6, "arrhenius_activation_energy_eV_at_250_C": {"r²SCAN+rVV10": 2.36, "rev-vdW-DF2": 2.33, "optB88-vdW": 2.45, "HSE06-D3(BJ)": 2.37, "ωB97M-V": 2.27}, "log10_rate_constant_per_second": {"r²SCAN+rVV10": [-15.5, -10.1, -6.4], "rev-vdW-DF2": [-15.1, -9.8, -6.2], "optB88-vdW": [-16.5, -10.9, -7.1], "HSE06-D3(BJ)": [-15.5, -10.2, -6.5], "ωB97M-V": [-14.4, -9.3, -5.7], "spread": [2.1, 1.6, 1.4]}}, "log10_reverse_rate_constant_per_second": {"r²SCAN+rVV10": [4.6, 6.0, 7.0], "rev-vdW-DF2": [4.8, 6.2, 7.1], "optB88-vdW": [4.4, 5.8, 6.9], "HSE06-D3(BJ)": [3.7, 5.3, 6.4], "ωB97M-V": [2.8, 4.6, 5.8], "spread": [2.0, 1.6, 1.3]}, "desorption_of_its_by_product": {"log10_prefactor_per_second_at_250_C": 13.7, "arrhenius_activation_energy_eV_at_250_C": {"r²SCAN+rVV10": 0.13, "rev-vdW-DF2": 0.11, "optB88-vdW": 0.2, "HSE06-D3(BJ)": 0.12, "ωB97M-V": 0.13}, "log10_rate_constant_per_second": {"r²SCAN+rVV10": [12.2, 12.5, 12.7], "rev-vdW-DF2": [12.4, 12.7, 12.8], "optB88-vdW": [11.3, 11.8, 12.1], "HSE06-D3(BJ)": [12.3, 12.6, 12.7], "ωB97M-V": [12.1, 12.4, 12.6], "spread": [1.1, 0.9, 0.7]}}, "log10_chance_that_a_colliding_molecule_reacts_before_it_leaves": {"r²SCAN+rVV10": [-24.6, -20.9, -18.4], "rev-vdW-DF2": [-25.1, -21.3, -18.7], "optB88-vdW": [-22.1, -18.9, -16.7], "HSE06-D3(BJ)": [-25.4, -21.6, -19.0], "ωB97M-V": [-22.6, -19.3, -17.1], "spread": [3.3, 2.7, 2.3]}, "log10_rate_per_site_per_second_if_it_were_the_only_reaction": {"r²SCAN+rVV10": [-20.4, -16.8, -14.3], "rev-vdW-DF2": [-20.9, -17.2, -14.6], "optB88-vdW": [-17.9, -14.8, -12.6], "HSE06-D3(BJ)": [-21.2, -17.4, -14.8], "ωB97M-V": [-18.4, -15.2, -12.9], "spread": [3.3, 2.6, 2.2]}}]}, "notes_on_the_results": {"doubts": ["D3's coefficients for Ru switch near these structures, by a step of about 0.16 eV for each such atom, so HSE06-D3(BJ)'s values are less sure."]}}, "run_times": ["annealing of the layer with the learned potential PET-MAD and D3(BJ), 2 runs (138 to 149 atoms): 452 to 806 s each on 16 vCPUs (AMD EPYC).", "search for the precursor's poses on the layer with the learned potential PET-MAD and D3(BJ), 2 runs (160 to 171 atoms): 743 to 1,251 s each on 16 vCPUs (AMD EPYC, Intel Xeon).", "search for the precursor's reaction in the layer with the learned potential PET-MAD and D3(BJ), 9 runs (160 to 171 atoms): 2,110 to 5,483 s each on 16 vCPUs (AMD EPYC, Intel Xeon).", "r²SCAN+rVV10 relaxation of a molecule in the DFT code, with the learned potential PET-MAD choosing the steps, 3 runs (2 to 22 atoms): 14 to 73 s each on 8 vCPUs (AMD EPYC).", "r²SCAN+rVV10 single point of a molecule in the DFT code, with a search for lower electronic states, 3 runs (2 to 22 atoms): 18 to 77 s each on 8 vCPUs (AMD EPYC).", "r²SCAN+rVV10 relaxation, with the learned potential PET-MAD choosing the steps, 30 runs (138 to 171 atoms): 25 to 941 s each on 16 vCPUs (AMD EPYC, Intel Xeon).", "anneals by molecular dynamics, and relaxations with a learned potential, and not DFT, 8 runs (160 to 171 atoms): 142 to 245 s each on one shared H100.", "r²SCAN+rVV10 single point, with a search for lower electronic states, 24 runs (138 to 171 atoms): 88 to 502 s each on 16 vCPUs (AMD EPYC, Intel Xeon).", "r²SCAN+rVV10 held relaxation, with the learned potential PET-MAD choosing the steps, 3 runs (171 atoms): 75 to 170 s each on 16 vCPUs (AMD EPYC, Intel Xeon).", "r²SCAN+rVV10 search for a saddle in the DFT code, with the learned potential PET-MAD choosing the steps, 10 runs (160 to 171 atoms): 101 to 2,914 s each on 16 vCPUs (AMD EPYC, Intel Xeon).", "rev-vdW-DF2 single point, with a search for lower electronic states, 5 runs (138 to 171 atoms): 48 to 60 s each on 16 vCPUs (AMD EPYC, Intel Xeon).", "optB88-vdW single point, with a search for lower electronic states, 5 runs (138 to 171 atoms): 50 to 139 s each on 16 vCPUs (AMD EPYC, Intel Xeon).", "HSE06-D3(BJ) single point, with a search for lower electronic states, 2 runs (138 to 149 atoms): 13 to 16 s each on one H200.", "rev-vdW-DF2 single point of a molecule in the DFT code, with a search for lower electronic states, 3 runs (2 to 22 atoms): 12 to 69 s each on 8 vCPUs (AMD EPYC).", "optB88-vdW single point of a molecule in the DFT code, with a search for lower electronic states, 3 runs (2 to 22 atoms): 10 to 156 s each on 8 vCPUs (AMD EPYC, Intel Xeon).", "HSE06-D3(BJ) single point of a molecule in the DFT code, with a search for lower electronic states (22 atoms): 9 s on one H200.", "HSE06-D3(BJ) single point of a molecule in the DFT code, with a search for lower electronic states, 2 runs (2 to 11 atoms): 11 to 21 s each on 8 vCPUs (AMD EPYC).", "rev-vdW-DF2 single points on 7 structures in the DFT code, with a search for lower electronic states (171 atoms): 768 s on 16 vCPUs (Intel Xeon).", "optB88-vdW single points on 7 structures in the DFT code, with a search for lower electronic states (171 atoms): 645 s on 16 vCPUs (Intel Xeon).", "HSE06-D3(BJ) single points on 7 structures in the DFT code, with a search for lower electronic states (171 atoms): 1,232 s on 16 vCPUs (AMD EPYC).", "ωB97M-V single point, with a search for lower electronic states (138 atoms): 36 s on one H200.", "ωB97M-V single point of a molecule in the DFT code, with a search for lower electronic states (22 atoms): 16 s on one H200.", "ωB97M-V single point of a molecule in the DFT code, with a search for lower electronic states, 2 runs (2 to 11 atoms): 28 to 65 s each on 8 vCPUs (AMD EPYC).", "rev-vdW-DF2 single points on 12 structures in the DFT code, with a search for lower electronic states (160 atoms): 431 s on 16 vCPUs (AMD EPYC).", "optB88-vdW single points on 12 structures in the DFT code, with a search for lower electronic states (160 atoms): 738 s on 16 vCPUs (Intel Xeon).", "HSE06-D3(BJ) single points on 12 structures in the DFT code, with a search for lower electronic states (160 atoms): 2,089 s on 16 vCPUs (AMD EPYC).", "ωB97M-V single points on 12 structures in the DFT code, with a search for lower electronic states (160 atoms): 17,682 s on 16 vCPUs (Intel Xeon).", "HSE06-D3(BJ) single point, with a search for lower electronic states, 3 runs (149 to 171 atoms): 225 to 507 s each on 16 vCPUs (AMD EPYC, Intel Xeon).", "ωB97M-V single point, with a search for lower electronic states, 3 runs (149 to 171 atoms): 864 to 1,148 s each on 16 vCPUs (AMD EPYC, Intel Xeon)."]}